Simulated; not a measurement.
{"formula": "Ti8GaSb2", "space_group": "C2/m", "property": "orbital make-up of the electronic states", "method": {"name": "r²SCAN, with Löwdin's projections of the states", "program": "our DFT code", "known_error": "In our tests on 61 crystals, our DFT code and VASP agreed within 0.05 eV on a centre and 1 point on a share nine times in ten, but another choice of orbitals often changes a share by 10 to 60% of itself, and typically moves a centre by 0.1 eV, or by 0.3 for an early metal's d and 0.7 for a metal's p."}, "notes": ["Our DFT code projects the states on free atoms' orbitals, made orthogonal by Löwdin's method, and our own script averages over energy, so counts and shares are approximate.", "A shell's centre is the mean energy of the middle 80% of its filled states, over all its element's atoms, and its marks are the means around their 10% and 90% points. Its count includes its share of the bonds, so a formally empty shell has one too.", "Energies are from the Fermi level, and states are counted down to −17 eV. A shell may have gaps between its marks, so its centre is a mean and needn't be a level. Weight in a distant band can pull a mark far out, and the centre too.", "Densities of states are of both spins, and are converged to about 5%, except beside narrow peaks and in dips. Those at the Fermi level are averaged over about 0.1 eV, so beside a steep edge they take in its tail.", "The rest of the states lies in shells that aren't named, such as most elements' outer s, or in no orbital, as between the atoms. Most metals' empty p shells aren't projected on, so their neighbours' counts and shares take in part of that weight.", "These states are calculated without spin–orbit coupling, which would split Sb 5p.", "The remaining notes are on the crystal's structure and ground state.", "r²SCAN can give a metal moments that are too large, or that the real one lacks, and can choose the wrong order."], "caution": "The crystal's structure or ground state is in some doubt; see the notes after the results.", "values": {"filled_shells": {"Ti 3d": {"electrons_per_atom": 3.0, "centre_eV": -1.35, "lower_mark_eV": -3.6, "upper_mark_eV": -0.3}, "Ga 4s": {"electrons_per_atom": 1.2, "centre_eV": -6.96, "lower_mark_eV": -7.7, "upper_mark_eV": -4.5}, "Ga 4p": {"electrons_per_atom": 2.8, "centre_eV": -2.52, "lower_mark_eV": -4.3, "upper_mark_eV": -1.0}, "Sb 5s": {"electrons_per_atom": 1.5, "centre_eV": -10.4, "lower_mark_eV": -11.4, "upper_mark_eV": -7.2}, "Sb 5p": {"electrons_per_atom": 3.8, "centre_eV": -3.8, "lower_mark_eV": -5.4, "upper_mark_eV": -1.6}}, "states_at_the_fermi_level_per_eV_per_atom": 0.52, "mean_states_per_eV_per_atom_in_ranges_from_the_fermi_level": {"−1.5 to 0 eV": 1.13, "−0.3 to 0 eV": 0.7, "0 to 0.3 eV": 0.64, "0 to 1.5 eV": 1.03}, "shares_at_the_fermi_level_percent": {"Ti 3d": 87, "Sb 5p": 4, "Ga 4p": 2, "the rest": 7}, "states_at_the_fermi_level_per_eV_per_atom_of_its_element": {"Ti 3d": 0.62, "Ga 4s": 0.005, "Ga 4p": 0.11, "Sb 5s": 0.01, "Sb 5p": 0.1}}, "structure": {"cell": {"a": 15.521, "b": 3.881, "c": 6.992, "beta": 110.74}, "sites": [["Ti", "4i", 0.0786, 0, 0.4445], ["Ti", "4i", 0.1737, 0, 0.9227], ["Ti", "4i", 0.3593, 0, 0.7938], ["Ti", "4i", 0.4589, 0, 0.2405], ["Ga", "2a", 0, 0, 0], ["Sb", "4i", 0.2926, 0, 0.3372]], "relaxed_in": "r²SCAN", "starting_structure": "a calculated one from the Alexandria database"}, "ground_state": {"method": "r²SCAN", "program": "our DFT code", "energy_above_hull_meV_per_atom": 77, "magnetic_order": "antiferromagnetic"}, "notes_on_the_results": {"notes": ["Within 1.5 eV of the Fermi level the density of states, per eV and atom and averaged over about 0.1 eV, is highest (1.54) at −1.10 eV. It stays above half of that from −1.53 to −0.18 eV, which reaches beyond those 1.5 eV. Within 1.5 eV of the Fermi level it is lowest (0.52) at the Fermi level.", "The remaining notes are on the crystal's structure and ground state.", "In its magnetic order, a distortion strains the crystal by up to 0.3% and shifts atoms by up to 0.01 Å, which is averaged out in the structure that is given."]}, "run_times": {"this_property": ["Our DFT code, r²SCAN single point with density of states (22 atoms, 150 k-points, 810-point k-mesh for the density of states, spin-polarised): 4.5 min on 16 vCPUs (AMD EPYC)."]}}